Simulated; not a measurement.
{"capacitor": "A film of polar (Pca2₁) Hf₀.₅Zr₀.₅O₂ (001), 8 cation planes thick, at the polar bulk's lattice, between Au(110) electrodes", "model": "It's a periodic stack at 0 K, which starts as one domain with abrupt, coherent interfaces, though the search may move their outermost anions. One slab of the electrode joins the film's top to the next image's bottom, which shorts the capacitor. The cell's area is 79.2 Å², each plane has 6 of the film's cations, and the electrodes are strained onto it. The alloy is one ordered arrangement, with the same composition in every layer, so its gap can differ from a random alloy's. Unless a change is named, the film starts stoichiometric, with each face ending in half of a plane of O, one for each outermost cation. Polarisation is counted from the cubic fluorite's, with every O kept between its two planes of cations.", "method": "Plane-wave PAW DFT in VASP 6.6.1 at 520 eV, with 2 irreducible k-points, Gaussian smearing of 0.15 eV and no spin. For each face the learned potential PET-MAD proposed structures, from a basin-hopping search of the registry and the outermost atoms' places, at one orientation of the electrode. Where it found several low ones, they were ranked by three DFT steps each, in a film of 6 cation planes whose middle was held as in the bulk. The whole stack's atoms and its third cell vector were then relaxed in r²SCAN+rVV10, with PET-MAD proposing the steps. Every other method is a single point on that structure. A barrier is the distance from the Fermi level to the film's band edge, extrapolated to its outermost cations along the straight line of the electrostatic potential at its middle's atoms, whose slope is the field. In a polar (001) fluorite that line is fitted with a tail from each face, which falls to 31% a plane, so its field is the one that the middle would have without the faces' distortions. r²SCAN+rVV10's edges are those of a crystal that repeats the film's middle, on a Γ-centred mesh and without spin–orbit coupling. Each other method's edges are those, moved by its difference from r²SCAN+rVV10 in the bulk. r²SCAN+rVV10, PBEsol, LDA and RPBE, whose gaps are too small, are each self-consistent in the whole stack, as is TASK, whose gap is wider. The values with HSE06's edges keep r²SCAN+rVV10's potential and Fermi level in the stack. The polarisation is the Berry phase of the crystal that repeats the middle, and the displacement field adds the electrons' response to the film's field, by PBEsol's optical permittivity. A layer's offset is null where it lacks a fifth or more of the bulk's anions. A contact is a pair within 1.2 times the sum of its covalent radii, and isn't a bond where anions lie between two metals.", "known_errors": "These ideal interfaces miss our marks against measured ones, which are rough, oxidised and full of defects. Our 52 barriers with HSE06's edges are a mean of 0.6 eV (28%) off, counting three that we couldn't calculate as wholly wrong, and their changes between electrodes 0.47 eV (94%), with 71% of signs right. In GaN the Fermi level always came out too near the valence band, by up to 1.2 eV. In our own tests, HSE06 in the whole stack differed from its edges alone by a mean of 0.15 eV, and by up to 0.7 (25%). An electrode twice as thick moved two stacks' barriers by up to 0.07 eV (3%), and Quantum ESPRESSO matched VASP's PBEsol barriers to a mean of 0.01 eV (under 1%). The barriers' changes on switching also miss our mark. Eight are a mean of 0.7 eV (130%) from measured ones, which is worse than guessing no change. SrRuO₃'s screening length on BaTiO₃ is 2.1 and 3.4 times two measured ones. An electrode twice as thick moved two stacks' changes by 0.05 eV (14 and 10%). Faces of nearly the same energy can have very different barriers, and the search can miss a lower one. Between HfO₂, Hf₀.₅Zr₀.₅O₂ and ZrO₂ on one electrode, beyond the usual shift between those films, 30% of the barriers differed by over 0.25 eV (14% of their mean), and the worst by 2.5 eV, which can reverse the change on switching. So such a difference may come from the face that was found, and not from the film or electrode.", "numerical_checks": "The relaxation took 27 DFT points, and left a largest force of 0.036 eV/Å. With the faces' tails fitted, r²SCAN+rVV10's voltage across the film, as the top's barrier less the bottom's, is 0.09 V, where a plain line gives -0.02. A single point with spin ended with no moment over 0.05 µB. A finer k-mesh moves PBEsol's barriers by up to 0.060 eV (1.5% of its gap), and the voltage across the film from 0.069 to 0.088 V (by 27%).", "doubts": ["The electrode is strained by up to 6.0%.", "Some of these results are doubtful; see the notes after them."], "the_film's_bulk": {"lattice": "stress-free", "atoms_in_its_cell": 12, "that_cell's_r²SCAN+rVV10_edges_A": [5.245, 5.035, 5.057], "angles_deg": [90.0, 90.0, 90.0], "gaps_eV": {"r²SCAN+rVV10": 4.59, "PBEsol": 4.03, "LDA": 3.97, "RPBE": 4.14, "TASK": 5.33, "HSE06": 5.75}, "the_polar_phase's_r²SCAN+rVV10_polarisation_across_the_film_uC_per_cm2": 54.7, "its_PBEsol_optical_permittivity": 5.22}, "the_electrodes": {"crystal": "fcc Au", "face": "Au(110)", "r²SCAN+rVV10_bulk_a_b_c_A": [4.112, 4.112, 4.112], "principal_strains_to_fit_the_film_percent": [6.0, 4.1], "atomic_planes": 6, "atoms_in_its_first_plane": {"Au": 6}}, "on_switching": {"about": "The downward state is the upward one inverted. Each polarity has its own lowest interfaces, so these include any change in their bonding or registry, which a real electrode may not follow. The effective screening length is ε₀ times the barrier's change over the displacement field's, and is negative where that bonding outweighs the imperfect screening.", "either_electrode": {"electron_barrier_with_the_polarisation_pointing_away_less_towards_it_eV": {"r²SCAN+rVV10": -0.09, "PBEsol": -0.07, "LDA": -0.06, "RPBE": -0.07, "TASK": -0.07, "the_methods_agree_in_sign": "yes", "PBEsol_on_a_finer_k-mesh": -0.09}, "r²SCAN+rVV10_effective_screening_length_A": -0.007}}, "polarised_upwards": {"outcome": "It stays polar, with 102% of the bulk's polarisation across its middle.", "between_the_outermost_cation_planes_A": 17.64, "barriers_at_the_bottom_and_top_eV": {"HSE06's edges on r²SCAN+rVV10's line-up": {"for_electrons": [3.43, 3.52], "for_holes": [2.4, 2.31]}, "r²SCAN+rVV10": {"for_electrons": [3.01, 3.1], "for_holes": [1.67, 1.58]}, "PBEsol": {"for_electrons": [2.71, 2.78], "for_holes": [1.4, 1.33]}, "LDA": {"for_electrons": [2.66, 2.71], "for_holes": [1.4, 1.34]}, "RPBE": {"for_electrons": [2.76, 2.82], "for_holes": [1.46, 1.4]}, "TASK": {"for_electrons": [3.5, 3.57], "for_holes": [1.91, 1.84]}, "PBEsol_on_a_finer_k-mesh": {"for_electrons": [2.75, 2.84], "for_holes": [1.35, 1.27]}}, "upward_field_in_the_film_MV_per_cm": {"r²SCAN+rVV10": 0.5, "PBEsol": 0.4, "LDA": 0.3, "RPBE": 0.4, "TASK": 0.4}, "r²SCAN+rVV10_in_the_middle": {"upward_polarisation_of_its_structure_at_no_field_uC_per_cm2": 55.6, "upward_displacement_field_uC_per_cm2": 55.9, "strain_across_the_film_percent": -0.4}, "r²SCAN+rVV10_cation_planes_from_the_bottom": {"height_A": [0.0, 2.69, 5.22, 7.76, 10.28, 12.79, 15.29, 17.64], "cations'_offset_above_their_layer's_anions_A": [null, 0.36, 0.29, 0.3, 0.3, 0.31, 0.35, null], "that_offset_in_the_bulk_A": [0.29, 0.29, 0.29, 0.29, 0.29, 0.29, 0.29, 0.29], "states_at_the_Fermi_level_per_eV_and_cation": [0.011, 0.00086, 4e-05, 4e-06, 2.1e-05, 0.00025, 0.0021, 0.04], "nearest_phase_of_each_pair_of_neighbouring_layers": ["polar upwards, but distorted", "polar upwards", "polar upwards", "polar upwards", "polar upwards", "polar upwards", "polar upwards, but distorted"], "cations'_mean_Bader_charge_e": [2.61, 2.67, 2.68, 2.68, 2.68, 2.68, 2.67, 2.55]}, "r²SCAN+rVV10_interfaces": {"bottom": {"outermost_cations_to_the_electrode's_first_plane_A": 3.07, "that_plane's_buckling_A": 0.45, "outermost_non-metals'_heights_beyond_those_cations_A": {"O": [1.01, 1.06, 1.19, 1.21, 1.28, 1.32]}, "contacts_from_the_film_to_the_electrode": [{"pair": "O–Au", "per_nm2": 7.6, "shortest_and_mean_A": [2.12, 2.21]}, {"pair": "Zr–Au", "per_nm2": 3.8, "shortest_and_mean_A": [3.2, 3.41]}, {"pair": "Hf–Au", "per_nm2": 2.5, "shortest_and_mean_A": [3.37, 3.5]}], "the_film_is_reconstructed_here": "Its atoms under the outermost cations lie up to 1.3 Å from the bulk's sites.", "Bader_charge_of_the_electrode's_nearer_half_e_per_nm2": 1.65, "outermost_non-metals'_mean_Bader_charges_e": {"O": -1.21}, "search": "PET-MAD relaxed 192 structures, and DFT tried 4. In J/m² over the chosen one they had 0.00, 0.08, 0.08, 0.06 in r²SCAN+rVV10, roughly, and 0.00, 0.04, 0.06, 0.16 on PET-MAD."}, "top": {"outermost_cations_to_the_electrode's_first_plane_A": 2.57, "outermost_non-metals'_heights_beyond_those_cations_A": {"O": [0.06, 0.16, 0.19, 0.3, 0.37, 0.41]}, "contacts_from_the_film_to_the_electrode": [{"pair": "Zr–Au", "per_nm2": 11.4, "shortest_and_mean_A": [2.89, 3.23]}, {"pair": "Hf–Au", "per_nm2": 11.4, "shortest_and_mean_A": [2.92, 3.24]}], "how_its_atoms_are_counted": "Some like atoms of neighbouring planes overlap in height. ", "Bader_charge_of_the_electrode's_nearer_half_e_per_nm2": -2.29, "outermost_non-metals'_mean_Bader_charges_e": {"O": -1.26}, "search": "PET-MAD relaxed 192 structures, and DFT tried 4. In J/m² over the chosen one they had 0.00, 0.15, 0.06, 0.11 in r²SCAN+rVV10, roughly, and 0.00, 0.10, 0.11, 0.12 on PET-MAD."}}, "r²SCAN+rVV10_structure": {"formula": "O96Hf24Zr24Au36", "cell_A": [[5.245, 0.0, 0.0], [0.005, 15.105, 0.0], [1.816, -3.424, 29.544]], "only_these_atoms_are_printed": "those from 0.7 Å inside the outermost cations' planes to 3.7 Å outside", "atoms_x_y_z_A": "Au 1.59 15.01 -3.35; Au 3.29 2.40 -3.21; Au 4.11 9.81 -3.02; Au 1.85 4.86 -2.98; Au 2.83 12.33 -2.97; Au 0.33 7.28 -2.90; O 0.93 0.41 -1.32; O 3.56 1.56 -1.28; O 0.97 3.67 -1.21; O 3.58 13.49 -1.19; O 1.15 8.13 -1.06; O 3.79 9.07 -1.01; O 3.89 5.93 -0.34; O 1.30 11.15 -0.33; Zr 1.83 1.96 -0.26; Hf 4.48 0.03 -0.25; Zr 2.79 7.57 -0.01; Hf 0.19 9.56 0.07; Hf 0.18 4.78 0.23; Zr 2.83 12.31 0.23; Hf 0.26 12.29 17.58; Zr 2.88 9.86 17.62; Hf 0.25 7.23 17.64; Hf 0.23 2.18 17.67; Zr 2.86 4.81 17.67; Zr 2.89 14.86 17.69; O 2.18 11.69 17.71; O 4.77 10.48 17.80; O 2.15 6.63 17.84; O 2.13 1.57 17.94; O 4.74 5.45 18.01; O 4.73 0.42 18.06; Au 4.16 13.09 20.05; Au 2.27 8.49 20.10; Au 1.58 13.71 20.12; Au 1.62 4.00 20.23; Au 4.27 3.13 20.29; Au 4.91 8.35 20.31; Au 1.00 10.97 20.34; Au 1.96 1.33 20.41; Au 3.64 5.86 20.48; Au 4.56 0.49 21.22; Au 3.65 10.67 21.34"}}, "notes_on_the_results": {"doubts": ["In this stack, the bottom electrode's planes 1, 2, 3 and 4, counted from the film, rearranged, with atoms up to 0.7 Å (rms) from its crystal's sites.", "In this stack, the top electrode's planes 1, 2, 3 and 4, counted from the film, rearranged, with atoms up to 0.9 Å (rms) from its crystal's sites."]}, "run_times": ["r²SCAN+rVV10 relaxation of the film's bulk crystal in VASP (12 atoms): 974 s on 32 vCPUs (AMD EPYC).", "r²SCAN+rVV10, PBEsol, LDA, RPBE, TASK band edges of the film's bulk crystal in VASP (12 atoms): 110 s on 32 vCPUs (AMD EPYC).", "HSE06 band edges of the film's bulk crystal in VASP (12 atoms): 2,856 s on 32 vCPUs (AMD EPYC).", "r²SCAN+rVV10 Berry phases and PBEsol optical permittivity of the film's bulk crystal in VASP (12 atoms): 1,084 s on 32 vCPUs (AMD EPYC).", "r²SCAN+rVV10 relaxation of an electrode's bulk crystal in VASP (4 atoms): 206 s on 16 vCPUs (AMD EPYC).", "search for an interface's structure with the learned potential PET-MAD, 2 runs (108 atoms): 616 to 801 s each on 32 vCPUs (AMD EPYC).", "first relaxation of a capacitor with the learned potential PET-MAD, 8 runs (144 to 180 atoms): 19 to 44 s each on 8 vCPUs (AMD EPYC, Intel Xeon).", "r²SCAN+rVV10 relaxation of a capacitor in VASP, with steps from PET-MAD, 10 runs (144 to 180 atoms): 2,205 to 9,615 s each on 32 vCPUs (AMD EPYC).", "r²SCAN+rVV10 single point of a capacitor in VASP, with Bader charges by critic2 (180 atoms): 1,454 s on 32 vCPUs (AMD EPYC).", "PBEsol, LDA, RPBE single points of a capacitor in VASP (180 atoms): 1,099 s on 32 vCPUs (AMD EPYC).", "PBEsol single point of a capacitor in VASP (180 atoms): 928 s on 32 vCPUs (AMD EPYC).", "r²SCAN+rVV10 single point of a capacitor with spin in VASP (180 atoms): 2,808 s on 32 vCPUs (AMD EPYC).", "TASK single point of a capacitor in VASP (180 atoms): 1,234 s on 32 vCPUs (Intel Xeon).", "r²SCAN+rVV10 band edges and Berry phase of a crystal that repeats the film's middle in VASP (12 atoms): 97 s on 32 vCPUs (Intel Xeon)."]}